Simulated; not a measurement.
{"series": "Capture at the levels of Cr_B in zinc-blende BAs", "what_changes": "the charge", "about": "These values are gathered from the members' own records, and the series may have further members that aren't given here. A pair of members is compared in the methods that have both. The methods disagree on it if two put it in opposite orders, each by more than any stated margin, and it's otherwise too close to tell if one is within that margin. Signs are counted likewise. A percentage is null where the mean size is within the margin. Agreement between methods doesn't show that they're right.", "quantities": [{"quantity": "the level above the valence band, in eV", "methods_and_checks": ["DFT, in supercells of 120 to 224 sites, with the screened hybrid HSE06, r²SCAN with 1/ε∞ of exact exchange (DD-r²SCAN), the middle-range hybrid HISS and plain r²SCAN. Each has its own band edges and its own curves, along the line between the two charges' minima. A small v is a vacancy. HSE06's levels passed their lab check, missing 55 measured ones, mostly in Si, Ge and GaN, by 0.13 eV on average (10% of the gap), while HISS's and r²SCAN's failed it. HSE06's differences within a host missed by 0.14 eV, nearly their own mean size, its only three in oxides were about 0.4 eV too shallow, and no gate oxide or silicon nitride was checked."], "members": [{"member": "(+1/0)", "note": "Its own record has further notes.", "HSE06": 0.3, "DD-r²SCAN": 0.38, "HISS": 0.31, "r²SCAN": 0.3}, {"member": "(0/-1)", "note": "Its own record has further notes.", "HSE06": 1.12, "DD-r²SCAN": 1.2, "HISS": 1.18, "r²SCAN": 1.04}], "agreement": {"margin": 0.03, "all methods": {"on_each_member's_sign": {"disagree": 0}, "on_each_pair's_order": {"disagree": 0}}, "DD-r²SCAN against HSE06": {"on_each_member's_sign": {"disagree": 0}, "on_each_pair's_order": {"disagree": 0}, "mean_difference": 0.08, "mean_absolute_difference_as_percent_of_the_mean_size": 11.3, "mean_absolute_difference_in_changes_between_members_as_percent_of_their_mean_size": 0.0}, "HISS against HSE06": {"on_each_member's_sign": {"disagree": 0}, "on_each_pair's_order": {"disagree": 0}, "mean_difference": 0.035, "mean_absolute_difference_as_percent_of_the_mean_size": 4.9, "mean_absolute_difference_in_changes_between_members_as_percent_of_their_mean_size": 6.1}, "r²SCAN against HSE06": {"on_each_member's_sign": {"disagree": 0}, "on_each_pair's_order": {"disagree": 0}, "mean_difference": -0.04, "mean_absolute_difference_as_percent_of_the_mean_size": 5.6, "mean_absolute_difference_in_changes_between_members_as_percent_of_their_mean_size": 9.8}}}, {"quantity": "the mean of the two charges' relaxation energies, in eV", "methods_and_checks": ["DFT, in supercells of 120 to 224 sites, with the screened hybrid HSE06, r²SCAN with 1/ε∞ of exact exchange (DD-r²SCAN), the middle-range hybrid HISS and plain r²SCAN. Each has its own band edges and its own curves, along the line between the two charges' minima. A small v is a vacancy. These missed their lab check: 20 in HSE06, mostly in GaN, were too large by 0.17 eV on average (53% of their mean), as an offset and not a factor, though changes within a host were good to 28%."], "members": [{"member": "(+1/0)", "note": "Its own record has further notes.", "HSE06": 0.2, "DD-r²SCAN": 0.2, "HISS": 0.2, "r²SCAN": 0.18}, {"member": "(0/-1)", "note": "Its own record has further notes.", "HSE06": 0.16, "DD-r²SCAN": 0.16, "HISS": 0.17, "r²SCAN": 0.14}], "agreement": {"margin": 0.03, "all methods": {"on_each_member's_sign": {"disagree": 0}, "on_each_pair's_order": {"agree": 0, "disagree": 0}}, "DD-r²SCAN against HSE06": {"on_each_member's_sign": {"disagree": 0}, "on_each_pair's_order": {"disagree": 0}, "mean_difference": 0.0, "mean_absolute_difference_as_percent_of_the_mean_size": 0.0, "mean_absolute_difference_in_changes_between_members_as_percent_of_their_mean_size": 0.0}, "HISS against HSE06": {"on_each_member's_sign": {"disagree": 0}, "on_each_pair's_order": {"agree": 0, "disagree": 0}, "mean_difference": 0.005, "mean_absolute_difference_as_percent_of_the_mean_size": 2.8, "mean_absolute_difference_in_changes_between_members_as_percent_of_their_mean_size": 25.0}, "r²SCAN against HSE06": {"on_each_member's_sign": {"disagree": 0}, "on_each_pair's_order": {"disagree": 0}, "mean_difference": -0.02, "mean_absolute_difference_as_percent_of_the_mean_size": 11.1, "mean_absolute_difference_in_changes_between_members_as_percent_of_their_mean_size": 0.0}}}, {"quantity": "the classical barrier to capturing an electron, in eV, where the level is in the gap and the curves give one under 2.5", "methods_and_checks": ["DFT, in supercells of 120 to 224 sites, with the screened hybrid HSE06, r²SCAN with 1/ε∞ of exact exchange (DD-r²SCAN), the middle-range hybrid HISS and plain r²SCAN. Each has its own band edges and its own curves, along the line between the two charges' minima. A small v is a vacancy. These missed their lab check: half of 16 in HSE06 were 0.12 to 2.3 eV where the measured activation energy is under 0.09, so a high one doesn't show that the real capture is slow."], "members": [{"member": "(+1/0)", "note": "Its own record has further notes. HSE06's is over 2.5. r²SCAN's rests on an extended curve."}, {"member": "(0/-1)", "note": "Its own record has further notes. HSE06's, DD-r²SCAN's and HISS's rest on an extended curve."}]}, {"quantity": "the classical barrier to capturing a hole, in eV, where the level is in the gap and the curves give one under 2.5", "methods_and_checks": ["DFT, in supercells of 120 to 224 sites, with the screened hybrid HSE06, r²SCAN with 1/ε∞ of exact exchange (DD-r²SCAN), the middle-range hybrid HISS and plain r²SCAN. Each has its own band edges and its own curves, along the line between the two charges' minima. A small v is a vacancy. These missed their lab check: half of 16 in HSE06 were 0.12 to 2.3 eV where the measured activation energy is under 0.09, so a high one doesn't show that the real capture is slow."], "members": [{"member": "(+1/0)", "note": "Its own record has further notes. HSE06's, DD-r²SCAN's, HISS's and r²SCAN's rest on an extended curve.", "HSE06": 0.02, "DD-r²SCAN": 0.05, "HISS": 0.02, "r²SCAN": 0.02}, {"member": "(0/-1)", "note": "Its own record has further notes. HSE06's, DD-r²SCAN's and HISS's rest on an extended curve."}]}]}